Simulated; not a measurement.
{"material": "amorphous Hf₇₇Ti₁₃Si₁₀ oxide", "nominal_atomic_percent": {"Hf": 25.67, "O": 66.67, "Si": 3.33, "Ti": 4.33}, "how_its_cells_were_made": "The learned potential PET-MAD-S 1.6 cooled 6 melts of about 100 atoms (starting temperature 4200 to 4500 K) at 93 to 98 K/ps, with its pressure corrected to DFT's, to 45% of their starting temperature, and then to 300 K in a few ps. VASP, in r²SCAN+rVV10 without spin, then relaxed each glass's atoms and volume at 0 K. Springs kept the hot anions from pairing. So fast a quench leaves more disorder than a real glass has, and the composition may really crystallise or unmix.", "cell": "Number 2 of 6. One cell's values scatter about the glass's.", "atoms_in_the_cell": {"Hf": 25, "O": 66, "Si": 4, "Ti": 4}, "structure": {"method": "A learned potential's quench, last relaxed in r²SCAN+rVV10 by our DFT code.", "cubic_cell_side_angstrom": 10.647, "positions_angstrom": {"Hf": [[2.3, 5.16, 8.4], [6.8, 8.9, 5.05], [1.88, 8.99, 5.96], [4.47, 8.85, 0.63], [10.02, 9.87, 0.27], [0.98, 5.69, 4.88], [0.67, 1.85, 9.57], [4.81, 7.47, 7.88], [4.67, 4.13, 5.81], [9.89, 0.14, 7.19], [7.25, 5.59, 4.48], [9.28, 6.93, 6.8], [2.63, 3.58, 3.05], [3.89, 5.81, 0.5], [4.59, 2.69, 8.78], [7.32, 2.07, 6.4], [7.34, 9.28, 8.54], [2.05, 2.18, 5.99], [1.82, 0.39, 2.61], [9.57, 3.6, 3.81], [6.62, 0.59, 0.76], [10.38, 8.9, 3.85], [8.61, 6.24, 9.97], [3.91, 7.12, 3.61], [0.94, 7.04, 1.3]], "O": [[9.99, 0.4, 9.22], [3.01, 7.86, 1.67], [7.45, 7.1, 5.86], [6.61, 1.15, 2.7], [1.76, 1.89, 3.95], [5.95, 9.07, 6.93], [8.81, 8.91, 7.06], [4.13, 4.45, 9.74], [2.72, 0.2, 5.93], [10.14, 6.12, 0.48], [10.44, 8.69, 1.83], [7.59, 7.17, 0.75], [2.56, 7.07, 5.06], [0.89, 0.61, 0.66], [4.96, 1.86, 0.12], [4.59, 3.21, 3.42], [9.37, 5.28, 5.3], [2.75, 1.83, 9.61], [4.27, 5.71, 7.2], [4.28, 2.05, 5.61], [3.12, 5.41, 2.33], [7.99, 4.51, 0.11], [0.85, 5.51, 6.91], [10.11, 2.98, 10.56], [2.7, 4.28, 5.01], [6.79, 7.3, 8.57], [7.76, 0.43, 7.52], [8.25, 4.83, 3.04], [0.89, 1.46, 7.48], [0.09, 7.65, 5.56], [0.69, 4.35, 3.2], [1.02, 8.51, 10.32], [5.14, 5.75, 4.49], [8.45, 10.6, 1.33], [0.81, 3.8, 8.64], [8.4, 9.74, 4.07], [7.27, 7.47, 3.42], [8.57, 1.92, 4.65], [4.73, 0.78, 8.02], [8.74, 8.79, 9.83], [8.88, 5.22, 7.96], [2.25, 7.21, 8.23], [5.27, 6.88, 1.79], [5.91, 9.88, 9.99], [7.61, 1.99, 10.52], [0.51, 6.92, 3.28], [3.88, 0.45, 3.21], [8.96, 2.56, 2.11], [4.97, 8.6, 4.35], [6.68, 3.8, 5.27], [0.13, 10.2, 5.52], [0.87, 9.32, 7.77], [4.38, 7.42, 9.88], [10.26, 7.15, 8.61], [10.41, 0.34, 3.06], [6.1, 9.21, 1.78], [1.76, 9.36, 3.78], [3.64, 8.91, 7.01], [2.07, 5.84, 10.44], [3.36, 10.5, 0.77], [6.12, 0.42, 5.32], [3.18, 3.4, 7.42], [2.67, 2.26, 1.52], [0.3, 3.37, 5.6], [5.98, 3.19, 7.51], [9.07, 2.51, 7.23]], "Si": [[3.42, 1.42, 0.37], [0.96, 8.04, 8.77], [8.64, 3.09, 0.52], [6.72, 7.67, 1.92]], "Ti": [[8.63, 0.75, 3.11], [10.16, 4.02, 7.28], [5.11, 1.49, 3.84], [4.53, 10.61, 6.51]]}}, "density": {"method": "The volume that VASP's r²SCAN+rVV10 gave after the learned potential's quench.", "known_error": "It was 4% from the measured density (root mean square) in 45 oxide glasses and dense films.", "g_per_cm3": 8.01}, "thermal_conductivity": {"method": "Calculated by the harmonic theory of Allen and Feldman, in r²SCAN+rVV10 without spin, by our plane-wave PAW DFT code. That relaxed the cell's atoms again at its volume, to 0.003 eV/Å, and found its force constants by perturbation theory, at 500 eV and Γ. They were interpolated to 4×4×4 wavevectors, with the long-ranged forces of the Born charges. A mode's diffusivity sums its couplings to the others by the heat flux, and we gave that sum's delta function a Gaussian's standard deviation of 1.2 meV, which is four spacings of the lower half of the modes. The modes have Bose–Einstein statistics, and the structure is frozen at every temperature. Anharmonicity, the long free paths of sound waves, any electrons' heat and a film's interfaces are left out.", "known_error": "It usually reads low, and it failed its check on films. For about 55 bulk oxide glasses at room temperature, it gave a median 0.8 of the measured value, and 0.65 to 1.1 for eight in ten. About a quarter of those were measured as diffusivities, which we multiplied by our own heat capacities. For 19 oxide and nitride films the median was 0.8 too, but that range was 0.5 to 1.6, and it predicted the changes between one laboratory's films no better than assuming none. In–Zn and In–Ga–Zn oxides read 0.45 to 0.75, and no oxide of Hf or Zr could be checked. Other temperatures are nearly unchecked, and the cold values can be much lower still, as Si₃N₄'s was at 100 K.", "at_300_k_w_per_m_k": 0.816, "along_x_y_and_z_at_300_k_w_per_m_k": [0.783, 0.815, 0.85], "by_temperature_w_per_m_k": {"100 K": 0.392, "150 K": 0.547, "200 K": 0.665, "250 K": 0.752, "300 K": 0.816, "400 K": 0.897, "500 K": 0.943, "600 K": 0.97}}, "dielectric_response": {"method": "Perturbation theory in r²SCAN+rVV10 by our DFT code, on a shifted 2×2×2 mesh, with the ions' part from the harmonic modes at Γ. One soft mode can dominate that part in a cell.", "known_error": "These weren't themselves checked against measurements. In 356 oxide cells both constants were a median 2% above those of a method in VASP, whose static constant erred by about 25% against measured oxides. That one was 1.6 to 1.8 times too high for five of nine films with much La or Zr, and only 0.4 to 0.6 of the four highest measured constants, those of Nb₂O₅, SrTa₂O₆, LaLuO₃ and a bismuth borate.", "electronic_dielectric_constant": 4.27, "static_dielectric_constant": 17.6, "mean_born_charges_e": {"Hf": 5.04, "O": -2.41, "Si": 3.62, "Ti": 4.58}}, "run_times": ["r²SCAN+rVV10 relaxation, perturbation theory with a field and Allen–Feldman sums in our DFT code (99 atoms): 744 s on 16 vCPUs (AMD EPYC)."]}